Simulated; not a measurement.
{"formula": "C8H14ClN3O4", "space_group": "P-1", "property": "band gap", "method": {"name": "HSE06, without phonons or spin–orbit coupling, but for the values that name the coupling", "program": "dft", "known_error": "In our tests on crystals of molecules or rare-gas atoms, HSE06's gap was 2 to 4.6 eV narrower than our G₀W₀'s and 3.8 narrower than one measured band gap, though 0.3 above one edge of absorption."}, "notes": ["Coordinates of k are in the reciprocal axes of the conventional cell."], "structure": {"cell": {"a": 7.417, "b": 7.646, "c": 11.459, "alpha": 82.11, "beta": 78.52, "gamma": 58.69}, "sites": [["C", "2i", 0.0069, 0.0161, 0.2502], ["C", "2i", 0.0115, 0.1149, 0.6412], ["C", "2i", 0.2042, 0.8328, 0.7994], ["C", "2i", 0.2735, 0.9489, 0.8583], ["C", "2i", 0.3701, 0.6959, 0.7015], ["C", "2i", 0.3309, 0.3592, 0.4561], ["C", "2i", 0.4544, 0.1404, 0.8374], ["C", "2i", 0.4664, 0.092, 0.3177], ["H", "2i", 0.0669, 0.1098, 0.2717], ["H", "2i", 0.0434, 0.7972, 0.9605], ["H", "2i", 0.0551, 0.2219, 0.6621], ["H", "2i", 0.0875, 0.6313, 0.8599], ["H", "2i", 0.1186, 0.9188, 0.1772], ["H", "2i", 0.1452, 0.7947, 0.3874], ["H", "2i", 0.124, 0.0244, 0.5663], ["H", "2i", 0.1713, 0.4252, 0.4339], ["H", "2i", 0.2897, 0.5115, 0.0172], ["H", "2i", 0.3069, 0.2509, 0.8888], ["H", "2i", 0.3601, 0.4774, 0.4732], ["H", "2i", 0.3514, 0.2559, 0.534], ["H", "2i", 0.4233, 0.9457, 0.1052], ["H", "2i", 0.5056, 0.2177, 0.7638], ["O", "2i", 0.1982, 0.0032, 0.9607], ["O", "2i", 0.3437, 0.5573, 0.9379], ["O", "2i", 0.3629, 0.5534, 0.6721], ["O", "2i", 0.3438, 0.0421, 0.3759], ["N", "2i", 0.1552, 0.7034, 0.8929], ["N", "2i", 0.4108, 0.0007, 0.789], ["N", "2i", 0.5135, 0.7537, 0.6456], ["Cl", "2i", 0.1198, 0.4674, 0.1589]], "relaxed_in": "r²SCAN+rVV10", "starting_structure": "a measured one from the Crystallography Open Database"}, "values": {"band_gap_eV": 4.75, "gap_type": "direct", "valence_top_at": "zone-boundary point k = (0.5, 0, 0)", "conduction_bottom_at": "zone-boundary point k = (0.5, 0, 0)", "least_direct_gap_eV": 4.75, "band_gap_with_spin_orbit_eV": 4.74}, "ground_state": {"method": "r²SCAN+rVV10", "program": "dft", "energy_above_hull_meV_per_atom": 235, "band_gap_eV": 3.75, "magnetic_order": "none"}, "notes_on_the_results": {"notes": ["The gap with spin–orbit coupling is HSE06's, less the 0.01 eV that the coupling takes from the gap in r²SCAN on this structure."]}, "run_times": {"this_property": ["HSE06 single point with band energies (60 atoms, 12 k-points, bands at 6 k-points): 22 s on 16 vCPUs (AMD EPYC).", "r²SCAN single point, 2 runs (60 atoms): 5 s (18 k-points) and 14 s (75 k-points) on 16 vCPUs (AMD EPYC).", "r²SCAN single point with band energies, 2 runs (60 atoms, 18 k-points): 11 s (bands at 45 k-points) and 20 s (bands at 88 k-points) on 16 vCPUs (AMD EPYC).", "r²SCAN+SOC single point with band energies (60 atoms, 18 k-points, with a search for the band edges over many further k-points): 23 s on 16 vCPUs (AMD EPYC).", "Together these used 25 vCPU-minutes.", "Of these, the runs added for a study of the band edges with spin–orbit coupling (methods run: r²SCAN, r²SCAN+SOC) used 19 vCPU-minutes.", "A calculation may also rest on runs that weren't added for it."]}}